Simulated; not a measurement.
{"formula": "Zn2TeSe", "space_group": "P3m1", "property": "Seebeck coefficient against doping and temperature", "of": {"carriers": "holes"}, "method": {"name": "Boltzmann equation at a constant relaxation time, on HSE06's bands with spin–orbit coupling, as our own script fitted them to its levels and r²SCAN's", "program": "The DFT code and BoltzTraP2 26.3.1", "known_error": "In our tests on 16 doped crystals with gaps under 1 eV in r²SCAN, it missed 66 measured coefficients by 20 μV/K in the median, and nine in ten by under 70."}, "notes": ["BoltzTraP2 interpolated the bands from 125 k-points that symmetry leaves distinct, and misses further points near the edges by about 1 meV.", "Each mass is that of one parabolic band with as many holes and the same conductivity or Seebeck coefficient.", "The values without an axis are for grains of all orientations side by side.", "While one sign of carrier conducts, the coefficient depends on how the relaxation time changes with energy, and not on its length. The second set of values has scattering in proportion to the density of states, which in doped crystals missed measurements by more, nearly always falling short, and sometimes had the wrong sign.", "The highest power factor is sought among the dopings of 10¹⁷ to 10²¹ per cm³ that give the coefficient the carriers' own sign, and leave the Fermi level within 0.5 eV of the gap.", "Doping only moves the Fermi level in the static crystal's bands, which is crude at 10²¹ per cm³. Phonon drag and polarons are left out, and whether the crystal can be so doped or so heated isn't calculated.", "The remaining notes are on the crystal's structure and ground state.", "Without spin–orbit coupling, a narrow gap in r²SCAN+rVV10 of a compound of Sb, Te, Hg or Tl can be too wide as well as too narrow.", "With spin–orbit coupling a gap in r²SCAN+rVV10 is usually too narrow, so it needn't be nearer the real one than the gap without."], "caution": "Some of these results are doubtful; see the notes after them.", "structure": {"cell": {"a": 4.139, "c": 6.809}, "sites": [["Zn", "1a", 0, 0, 0], ["Zn", "1b", "1/3", "2/3", 0.4679], ["Te", "1a", 0, 0, 0.613], ["Se", "1b", "1/3", "2/3", 0.1092]], "relaxed_in": "r²SCAN+rVV10", "starting_structure": "a calculated one from the Alexandria database"}, "values": {"net_doping_per_cm3": [1e+18, 1e+19, 1e+20, 1e+21], "seebeck_coefficient_microvolt_per_K": {"300 K": [385, 199, 71, 24], "600 K": [491, 297, 133, 47], "900 K": [556, 360, 182, 69]}, "seebeck_coefficient_with_scattering_by_density_of_states_microvolt_per_K": {"300 K": [320, 139, 24, 9], "600 K": [417, 224, 67, 16], "900 K": [476, 283, 109, 26]}, "seebeck_coefficient_by_axis_microvolt_per_K": {"a": {"300 K": [385, 198, 72, 22], "600 K": [491, 297, 133, 45], "900 K": [556, 360, 181, 67]}, "c": {"300 K": [391, 204, 67, 38], "600 K": [493, 299, 134, 69], "900 K": [565, 372, 198, 94]}}, "conductivity_over_relaxation_time_1e18_per_ohm_m_s": {"300 K": [0.084, 0.8, 6.1, 34], "600 K": [0.068, 0.66, 5.6, 34], "900 K": [0.057, 0.56, 5.0, 33]}, "conductivity_over_relaxation_time_by_axis_1e18_per_ohm_m_s": {"a": {"300 K": [0.12, 1.1, 8.7, 47], "600 K": [0.097, 0.94, 7.9, 46], "900 K": [0.081, 0.8, 7.1, 46]}, "c": {"300 K": [0.013, 0.13, 1.0, 8.4], "600 K": [0.011, 0.11, 0.89, 8.3], "900 K": [0.0094, 0.092, 0.84, 8.2]}}, "undoped_seebeck_coefficient_microvolt_per_K": {"600 K": -457, "900 K": -336}, "undoped_seebeck_coefficient_with_scattering_by_density_of_states_microvolt_per_K": {"600 K": -941, "900 K": -658}, "undoped_seebeck_coefficient_by_axis_microvolt_per_K": {"a": {"600 K": -265, "900 K": -206}, "c": {"600 K": -1000, "900 K": -701}}, "undoped_conductivity_over_relaxation_time_1e18_per_ohm_m_s": {"600 K": 2e-05, "900 K": 0.0019}, "undoped_conductivity_over_relaxation_time_by_axis_1e18_per_ohm_m_s": {"a": {"600 K": 2.2e-05, "900 K": 0.0021}, "c": {"600 K": 1.5e-05, "900 K": 0.0015}}, "undoped_carriers_of_each_sign_per_cm3": {"600 K": 83000000000000.0, "900 K": 8600000000000000.0}, "fermi_level_below_the_valence_band_top_eV": {"300 K": [-0.05, 0.02, 0.14, 0.48], "600 K": [-0.17, -0.04, 0.12, 0.47], "900 K": [-0.31, -0.13, 0.08, 0.46]}, "conductivity_mass_in_electron_masses": {"300 K": [0.34, 0.35, 0.46, 0.83], "600 K": [0.41, 0.42, 0.5, 0.83], "900 K": [0.49, 0.5, 0.56, 0.84]}, "seebeck_mass_in_electron_masses": {"300 K": [0.43, 0.44, 0.53, 0.79], "600 K": [0.49, 0.5, 0.56, 0.78], "900 K": [0.54, 0.55, 0.59, 0.79]}, "highest_power_factor_over_relaxation_time_1e10_W_per_m_K2_s": {"300 K": 3.5, "600 K": 9.9, "900 K": 18}, "doping_at_that_power_factor_per_cm3": {"300 K": 3e+19, "600 K": 1e+20, "900 K": 2e+20}, "seebeck_coefficient_at_that_power_factor_microvolt_per_K": {"300 K": 136, "600 K": 131, "900 K": 138}, "gap_of_these_bands_eV": 1.21}, "ground_state": {"method": "r²SCAN+rVV10", "program": "dft", "energy_above_hull_meV_per_atom": 36, "magnetic_order": "none"}, "notes_on_the_results": {"notes": ["The bands are r²SCAN's, corrected by a fit to HSE06's own levels at 55 k-points. Near the edges the fit misses a point that is left out of it by about 1 meV, on average.", "The bands have a gap of 1.21 eV, against a gap of 0.77 eV in r²SCAN with spin–orbit coupling.", "Within 0.3 eV of their top, the valence bands have maxima at Γ (one valley).", "The undoped values hang on the gap, and the coefficient above all on the assumption that electrons and holes have the same relaxation time. At 600 and 900 K they hold only for a perfect crystal, since a real one's defects can outnumber so few carriers. At 600 K the coefficient can be tens of μV/K off, since the sums count no state over 18 kT from the Fermi level. At 300 K the gap is too wide for the sums to give them.", "The remaining notes are on the crystal's structure and ground state.", "Another structure of this formula, one from Alexandria in space group I-42d, lies 22 meV per atom below the crystal."]}, "run_times": {"this_property": ["r²SCAN single point, 2 runs (4 atoms): 5 s (144 k-points) and 7 s (450 k-points) on 4 vCPUs (AMD EPYC).", "r²SCAN single point with band energies, 2 runs (4 atoms, 144 k-points): 5 s (bands at 4 k-points) and 9 s (bands at 82 k-points) on 4 vCPUs (AMD EPYC).", "r²SCAN+SOC single point with band energies, 5 runs (4 atoms, 144 k-points): from 18 s (bands at 11 k-points) to 29 s (bands at 47 k-points) on 4 vCPUs (AMD EPYC), summing to 1.8 min.", "Gaussian-process model of a hybrid's correction to the bands, 3 runs: 1 s each on 4 vCPUs (AMD EPYC), summing to 3 s.", "HSE06+SOC single point with band energies, 2 runs (4 atoms, 75 k-points, light settings): 80 s (bands at 19 k-points) and 88 s (bands at 24 k-points) on 16 vCPUs (AMD EPYC).", "BoltzTraP2, band interpolation and Boltzmann transport (4 atoms, 8 bands, 125 irreducible k-points): 11 s on 4 vCPUs (AMD EPYC).", "BoltzTraP2, band interpolation and search for valleys (4 atoms, 8 bands, 125 irreducible k-points): 11 s on 4 vCPUs (AMD EPYC).", "Together these used 55 vCPU-minutes."]}}